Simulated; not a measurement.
{"formula": "CsSnIBr2", "space_group": "P4/mmm", "property": "Bader charges", "method": {"name": "r²SCAN+rVV10, with Bader's analysis of the density", "program": "our DFT code", "known_error": "In our tests on over 100 crystals, our DFT code's and VASP's mean charges of an element differed by 0.01 e in the median, and by about 0.3 e at most, in perchlorates, where our DFT code's match a calculation with all the electrons."}, "notes": ["A Bader charge is not an oxidation state: in a salt it's usually smaller, and in an alloy it also counts how the atoms share the space.", "Our own script averages the atoms' charges, and gives any maximum of the density on a bond between two like atoms of a non-metal or metalloid to those atoms.", "The values leave out spin–orbit coupling.", "The remaining notes are on the crystal's structure and ground state.", "With spin–orbit coupling a gap in r²SCAN+rVV10 is usually too narrow, so it needn't be nearer the real one than the gap without."], "caution": "The crystal's structure or ground state is in some doubt; see the notes after the results.", "structure": {"cell": {"a": 5.778, "c": 6.171}, "sites": [["Cs", "1a", 0, 0, 0], ["Sn", "1d", 0.5, 0.5, 0.5], ["I", "1c", 0.5, 0.5, 0], ["Br", "2e", 0, 0.5, 0.5]], "relaxed_in": "r²SCAN+rVV10", "starting_structure": "a calculated one from the Alexandria database"}, "values": {"mean_charges_e": {"Cs": 0.88, "Sn": 1.11, "I": -0.61, "Br": -0.69}, "mean_basin_volumes_Å3": {"Cs": 44.4, "Sn": 22.4, "I": 52.0, "Br": 42.8}}, "ground_state": {"method": "r²SCAN+rVV10", "program": "our DFT code", "energy_above_hull_meV_per_atom": 20, "magnetic_order": "none"}, "notes_on_the_results": {"notes": ["The remaining notes are on the crystal's structure and ground state.", "In r²SCAN+rVV10, a gap as narrow as this crystal's is often half the real one, or less."]}, "run_times": {"this_property": ["Our DFT code, r²SCAN+rVV10 single point with Bader charges (5 atoms, 192 k-points): 17 s on 4 vCPUs (Intel Xeon)."]}}